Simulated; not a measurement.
{"material": "amorphous SiO₂/largely crystalline HfO₂ with an oxide layer of Cs", "family": "dipole layers between amorphous silica and largely crystalline hafnia", "design": {"dopant": "Cs", "codopant": null, "share": 50}, "added_cations_1e14_per_cm2": {"Cs": 7.26}, "method": "Learned potentials made this structure. NEP89 quenched the two films, and PET-MAD relaxed them, and then, with every mass set to 25 u, melted the middle of the stack at 5000 K, held it at 3200 K for 4.5 ps, cooled it to 1400 K in 9 ps and then to 100 K, and relaxed it. r²SCAN at 500 eV (PAW, Γ point, dipole correction) then relaxed it for up to 12 steps, towards 0.12 eV/Å. Atoms tagged 0 stayed where the potentials put them, and those tagged 2 moved as one body. The undoped stacks' and crystalline oxides' values were calculated beforehand in the DFT code, with the same PAW files. A threshold shift is the vacuum step of a blank, which is the same stack with a layer of HfO₂, less this stack's.", "check_against_measurements": "This method missed its check: for six elements, differences between mean shifts were 0.32 V off, where 0.25 was allowed and predicting no change gives 0.44. That supports a large change's direction, and not its size. The other quantities are unchecked. No measured shift was compared for Cs.", "limits": "There is no silicon channel, gate metal or fixed charge, and the layer was put at the interface by hand. The potentials have no explicit long-range electrostatics. PET-MAD's energies favour large dipoles more than r²SCAN's do, so it probably exaggerates differences between layers. The slab's free faces can set its gap. The melt's height is fixed by an assumed volume for each oxide, which the added thickness mostly repeats.", "note": "This is one small glass. Its step scatters from glass to glass by 0.6 to 1.2 V, depending on the layer, so only the mean of many is a prediction. A state's shares are as the DFT code divides it among the atoms, and another division would give other shares.", "zero_of_the_shifts": "The blank only adds HfO₂ to HfO₂, which should shift nothing, yet its vacuum step lies 0.26 ± 0.05 V from that of the stack with no layer, for an unknown cause. So the zero of these shifts is unsure by about that much, and those from the blank were mostly more negative than the measured ones.", "threshold_shift_of_all_cells_V": {"mean": -2.41, "standard_error": 0.131, "cells": 118, "mean_from_the_stack_with_no_layer": -2.133}, "r2SCAN": {"vacuum_step_hafnia_less_silica_eV": 2.853, "slab_gap_eV": 1.459, "highest_filled_state_shares": {"O": 0.96, "Si": 0.0, "Hf": 0.01, "Cs": 0.03}, "lowest_empty_state_shares": {"O": 0.69, "Si": 0.29, "Hf": 0.0, "Cs": 0.02}, "threshold_shift_V": -4.479, "largest_force_left_eV_per_angstrom": 0.106, "dopants": {"Cs": {"effective_coordination_number": 4.93, "oxygen_bond_angstrom": 3.012, "share_of_its_oxygens_on_Si": 0.44, "share_of_its_oxygens_on_Hf": 0.56}}, "Si_O_Si_bridges": 46, "oxygens_on_one_Si": 2, "O_O_bonds": 1}, "structure_from_the_learned_potentials": {"cell_angstrom": [10.5, 10.5, 31.0], "elements": "O Si O O O O O O O O O O O Si Si Si O O Si Si O O O O Si Si O Si Si O Si O Si O O O O Si O Si Si O O O Si O O O O O Si O O O O O O O Si O Si O Si O O Si Si Si Si O O O O Hf O O O Hf O O O Hf O O Hf O O Hf Hf O O Hf O O O O Hf O O O O Hf Hf O Hf O Hf Hf O Hf O O O Hf O O Hf O O Hf O O O Hf Hf O Hf O O O O Hf Hf O O Hf O O O O O Hf O O Cs Cs Cs Cs Cs O O Cs O Cs O Cs", "tags": "100110001110111100110010000011100110110001111101011010011110000111001100121121222111221122211111122121222221211212221121221121112212211221112221111111111111", "positions_angstrom": [[7.756, 9.103, 12.347], [8.002, 7.991, 6.287], [7.133, 3.147, 7.658], [7.929, 6.558, 9.721], [1.341, 6.141, 10.87], [8.863, 3.274, 5.75], [6.727, 7.056, 5.9], [1.797, 2.548, 8.737], [10.013, 7.397, 12.442], [4.23, 5.677, 12.633], [3.989, 6.767, 15.045], [3.029, 1.208, 6.823], [0.634, 0.874, 10.329], [6.492, 10.101, 11.976], [10.09, 3.343, 11.974], [3.344, 6.685, 13.639], [7.755, 9.486, 5.625], [6.931, 1.698, 5.401], [5.814, 5.27, 12.318], [3.536, 9.536, 12.307], [6.109, 5.636, 8.033], [7.339, 0.576, 7.761], [6.879, 5.968, 13.19], [2.779, 5.827, 8.638], [5.842, 5.8, 6.446], [6.678, 1.872, 8.528], [9.803, 2.257, 8.206], [6.895, 0.259, 6.203], [4.872, 9.149, 9.7], [1.78, 6.163, 13.489], [0.636, 6.187, 12.354], [10.271, 7.116, 8.418], [10.006, 3.238, 6.887], [2.362, 0.22, 12.434], [5.945, 3.548, 12.326], [5.298, 10.439, 6.205], [0.028, 3.412, 10.424], [7.05, 2.544, 11.679], [10.113, 4.796, 7.333], [2.876, 5.554, 7.039], [8.895, 7.682, 9.076], [6.957, 2.269, 10.073], [8.522, 3.053, 12.094], [6.114, 9.989, 10.389], [9.315, 8.758, 11.87], [10.265, 9.993, 12.365], [8.03, 8.326, 7.872], [5.835, 5.381, 10.657], [1.516, 6.285, 6.454], [5.077, 9.89, 12.814], [0.832, 0.628, 11.946], [4.183, 9.732, 8.37], [6.921, 1.095, 12.38], [0.881, 2.665, 6.238], [4.234, 6.1, 6.315], [9.309, 8.719, 10.244], [3.093, 8.205, 13.019], [3.652, 9.29, 10.734], [2.027, 7.056, 9.601], [3.01, 3.944, 6.845], [10.464, 6.344, 6.994], [6.355, 4.455, 5.631], [4.367, 0.51, 7.408], [10.375, 4.764, 12.637], [0.472, 2.093, 12.624], [6.333, 6.322, 9.47], [2.219, 2.569, 7.157], [7.271, 3.165, 6.045], [0.376, 2.203, 9.419], [5.446, 7.677, 9.48], [9.401, 7.14, 5.988], [5.075, 1.674, 8.311], [3.953, 7.146, 21.911], [9.17, 9.99, 25.171], [7.208, 2.888, 17.789], [0.37, 7.244, 21.981], [5.67, 8.526, 23.778], [2.349, 0.625, 21.516], [2.17, 0.749, 23.591], [2.171, 3.275, 23.779], [7.421, 0.784, 25.547], [9.012, 5.683, 21.558], [0.126, 5.088, 16.755], [7.303, 7.046, 21.99], [7.419, 7.408, 24.068], [3.919, 6.034, 25.539], [4.038, 2.811, 18.021], [0.045, 8.292, 20.16], [2.171, 9.992, 25.172], [3.922, 8.842, 25.599], [9.168, 0.744, 23.588], [5.671, 1.669, 18.04], [7.484, 1.501, 21.91], [5.674, 2.718, 20.038], [2.143, 1.939, 19.968], [8.882, 9.55, 20.433], [7.244, 4.327, 19.158], [3.921, 0.784, 25.542], [2.171, 8.525, 23.78], [7.366, 4.57, 21.248], [5.671, 6.001, 23.586], [0.426, 3.239, 20.316], [3.92, 2.159, 24.072], [9.17, 3.27, 23.783], [5.67, 4.743, 25.168], [7.417, 3.594, 25.598], [3.919, 7.41, 24.069], [5.619, 1.02, 21.263], [7.419, 8.842, 25.594], [2.14, 5.997, 21.373], [3.928, 2.108, 21.893], [0.422, 3.591, 25.598], [2.008, 4.506, 19.776], [5.671, 9.993, 25.171], [9.172, 8.521, 23.78], [0.418, 6.032, 25.548], [3.674, 3.306, 20.035], [4.012, 10.186, 21.112], [9.174, 5.994, 23.587], [9.714, 6.058, 18.082], [2.165, 5.998, 23.589], [3.921, 3.593, 25.597], [9.395, 4.451, 19.486], [9.291, 0.688, 21.363], [0.42, 7.404, 24.073], [9.571, 1.829, 19.799], [5.564, 5.899, 21.501], [0.338, 4.678, 21.718], [0.421, 8.841, 25.599], [7.42, 6.035, 25.539], [3.88, 4.7, 21.492], [2.17, 4.742, 25.171], [7.419, 2.157, 24.073], [9.123, 6.863, 20.028], [10.315, 8.044, 18.119], [0.421, 2.156, 24.072], [5.67, 3.276, 23.777], [6.034, 0.301, 19.428], [6.153, 0.912, 16.132], [0.459, 1.944, 21.987], [5.673, 0.75, 23.59], [9.17, 4.741, 25.171], [0.418, 0.782, 25.543], [0.859, 10.019, 20.884], [3.739, 2.272, 14.992], [8.303, 4.138, 15.24], [2.845, 5.633, 17.272], [3.161, 9.291, 18.409], [6.488, 8.029, 15.231], [7.805, 5.715, 17.712], [4.957, 0.182, 16.64], [3.373, 3.606, 10.758], [1.816, 7.228, 19.864], [6.788, 8.212, 19.098], [5.614, 5.512, 19.505], [9.273, 0.418, 17.457]]}, "structure_after_r2SCAN": {"cell_angstrom": [10.5, 10.5, 31.0], "elements": "O Si O O O O O O O O O O O Si Si Si O O Si Si O O O O Si Si O Si Si O Si O Si O O O O Si O Si Si O O O Si O O O O O Si O O O O O O O Si O Si O Si O O Si Si Si Si O O O O Hf O O O Hf O O O Hf O O Hf O O Hf Hf O O Hf O O O O Hf O O O O Hf Hf O Hf O Hf Hf O Hf O O O Hf O O Hf O O Hf O O O Hf Hf O Hf O O O O Hf Hf O O Hf O O O O O Hf O O Cs Cs Cs Cs Cs O O Cs O Cs O Cs", "tags": "100110001110111100110010000011100110110001111101011010011110000111001100121121222111221122211111122121222221211212221121221121112212211221112221111111111111", "positions_angstrom": [[7.726, 9.067, 12.329], [8.002, 7.991, 6.287], [7.133, 3.147, 7.658], [7.918, 6.556, 9.702], [1.28, 6.045, 10.851], [8.863, 3.274, 5.75], [6.727, 7.056, 5.9], [1.797, 2.548, 8.737], [9.989, 7.358, 12.402], [4.188, 5.635, 12.612], [3.847, 6.527, 15.125], [3.029, 1.208, 6.823], [0.629, 0.838, 10.313], [6.444, 10.048, 12.005], [10.06, 3.275, 12.0], [3.291, 6.57, 13.686], [7.755, 9.486, 5.625], [6.931, 1.698, 5.401], [5.783, 5.265, 12.306], [3.505, 9.429, 12.335], [6.109, 5.636, 8.033], [7.339, 0.576, 7.761], [6.845, 6.016, 13.131], [2.779, 5.827, 8.638], [5.842, 5.8, 6.446], [6.678, 1.872, 8.528], [9.803, 2.257, 8.206], [6.895, 0.259, 6.203], [4.852, 9.128, 9.713], [1.734, 6.067, 13.446], [0.573, 6.12, 12.352], [10.271, 7.116, 8.418], [10.006, 3.238, 6.887], [2.326, 0.122, 12.403], [5.95, 3.552, 12.276], [5.298, 10.439, 6.205], [0.011, 3.365, 10.443], [7.024, 2.499, 11.691], [10.113, 4.796, 7.333], [2.876, 5.554, 7.039], [8.895, 7.682, 9.076], [6.972, 2.235, 10.067], [8.513, 2.929, 12.1], [6.077, 9.969, 10.402], [9.274, 8.721, 11.874], [10.217, 9.963, 12.357], [8.03, 8.326, 7.872], [5.772, 5.387, 10.634], [1.516, 6.285, 6.454], [5.041, 9.792, 12.809], [0.81, 0.566, 11.939], [4.183, 9.732, 8.37], [6.833, 1.056, 12.376], [0.881, 2.665, 6.238], [4.234, 6.1, 6.315], [9.296, 8.713, 10.24], [3.07, 8.115, 13.08], [3.633, 9.176, 10.75], [2.047, 6.959, 9.685], [3.01, 3.944, 6.845], [10.464, 6.344, 6.994], [6.355, 4.455, 5.631], [4.367, 0.51, 7.408], [10.296, 4.716, 12.622], [0.47, 2.032, 12.62], [6.316, 6.319, 9.475], [2.219, 2.569, 7.157], [7.271, 3.165, 6.045], [0.375, 2.18, 9.427], [5.44, 7.677, 9.413], [9.401, 7.14, 5.988], [5.075, 1.674, 8.311], [3.585, 6.84, 22.164], [8.79, 9.675, 25.439], [6.82, 2.629, 17.997], [-0.023, 6.936, 22.224], [5.29, 8.212, 24.046], [1.968, 0.346, 21.792], [1.79, 0.435, 23.859], [1.791, 2.96, 24.047], [7.041, 0.469, 25.815], [8.633, 5.409, 21.833], [-0.274, 4.858, 16.887], [6.93, 6.731, 22.24], [7.039, 7.093, 24.336], [3.539, 5.72, 25.807], [3.626, 2.633, 18.258], [-0.314, 7.988, 20.425], [1.791, 9.677, 25.44], [3.542, 8.528, 25.867], [8.788, 0.429, 23.856], [5.243, 1.454, 18.248], [7.098, 1.162, 22.139], [5.289, 2.452, 20.251], [1.757, 1.655, 20.208], [8.527, 9.263, 20.666], [6.859, 4.056, 19.398], [3.541, 0.469, 25.81], [1.791, 8.21, 24.048], [7.017, 4.263, 21.465], [5.291, 5.686, 23.854], [0.044, 2.948, 20.568], [3.54, 1.844, 24.34], [8.79, 2.955, 24.051], [5.29, 4.429, 25.436], [7.037, 3.279, 25.866], [3.539, 7.096, 24.337], [5.232, 0.742, 21.483], [7.039, 8.527, 25.862], [1.768, 5.714, 21.636], [3.55, 1.822, 22.131], [0.042, 3.276, 25.866], [1.625, 4.241, 20.01], [5.291, 9.678, 25.439], [8.792, 8.206, 24.048], [0.038, 5.717, 25.816], [3.279, 3.039, 20.296], [3.636, 9.908, 21.369], [8.794, 5.679, 23.855], [9.34, 5.764, 18.308], [1.785, 5.684, 23.857], [3.541, 3.279, 25.865], [9.04, 4.135, 19.639], [8.925, 0.385, 21.643], [0.04, 7.09, 24.341], [9.192, 1.523, 20.067], [5.176, 5.588, 21.782], [-0.058, 4.373, 21.956], [0.041, 8.526, 25.867], [7.04, 5.72, 25.807], [3.492, 4.401, 21.756], [1.79, 4.428, 25.439], [7.039, 1.842, 24.341], [8.757, 6.55, 20.256], [9.957, 7.743, 18.359], [0.041, 1.841, 24.34], [5.29, 2.962, 24.045], [5.621, 0.048, 19.599], [5.53, 0.85, 16.25], [0.088, 1.644, 22.239], [5.293, 0.436, 23.858], [8.79, 4.427, 25.439], [0.038, 0.467, 25.811], [0.507, 9.712, 21.139], [2.801, 2.097, 15.673], [7.912, 3.819, 15.558], [2.486, 5.572, 17.567], [2.73, 9.154, 18.716], [6.294, 7.818, 15.655], [7.426, 5.474, 17.919], [4.428, 0.023, 16.851], [3.285, 3.357, 11.084], [1.483, 6.964, 20.127], [6.363, 7.924, 19.506], [5.23, 5.218, 19.761], [8.685, 0.03, 17.876]]}, "run_times": ["melt and quench of 2 cells with the learned potential PET-MAD, 64 runs (156 atoms): 2,062 to 5,764 s each on 4 vCPUs (AMD EPYC, Intel Xeon).", "r²SCAN relaxation, 125 runs (156 atoms): 145 to 1,074 s each on 16 vCPUs (AMD EPYC, Intel Xeon).", "HSE06 single point, 4 runs (156 atoms): 440 to 993 s each on 16 vCPUs (AMD EPYC, Intel Xeon)."]}